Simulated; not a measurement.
{"series": "Ions by the loss of H from TiH₄₋ₙFₙ, in the gas", "what_changes": "the number of H ligands that F replaces, n", "about": "These values are gathered from the members' own records, and the series may have further members that aren't given here. A pair of members is compared in the methods that have both. The methods disagree on it if two put it in opposite orders, each by more than any stated margin, and it's otherwise too close to tell if one is within that margin. Signs are counted likewise. A percentage is null where the mean size is within the margin. Agreement between methods doesn't show that they're right.", "quantities": [{"quantity": "the threshold at 0 K of dissociative attachment, with the electron on what is lost, in eV", "methods_and_checks": ["A threshold is the least energy that an electron has to bring for the parts at rest, with no barrier or resonance calculated, and a negative one means that the step gives out energy. Single points in PySCF, in a triple-zeta basis with diffuse functions (quadruple zeta for CCSD(T)), on ωB97X-D3(BJ) structures, with a shared spin–orbit shift and, unless the value is vertical, zero-point energy. A member may never have been made. Each ion has the lowest form that any start reached. Other isomers weren't searched for, and may lie lower. Thresholds of attachment aren't checked against measurements."], "members": [{"member": "e⁻ + TiH4 → TiH3 + H⁻", "ωB97M-V": 1.49, "PBE0-D3(BJ)": 1.61, "r²SCAN-D4": 1.76, "B2GP-PLYP-D3(BJ)": 1.76, "CCSD(T)": 1.66}, {"member": "e⁻ + TiH2F2 → TiHF2 + H⁻", "ωB97M-V": 1.57, "PBE0-D3(BJ)": 1.69, "r²SCAN-D4": 1.86, "B2GP-PLYP-D3(BJ)": 1.81, "CCSD(T)": 1.72}, {"member": "e⁻ + TiHF3 → TiF3 + H⁻", "ωB97M-V": 1.55, "PBE0-D3(BJ)": 1.68, "r²SCAN-D4": 1.84, "B2GP-PLYP-D3(BJ)": 1.8, "CCSD(T)": 1.69}], "agreement": {"margin": 0.05, "all methods": {"on_each_member's_sign": {"agree": 3, "disagree": 0}, "on_each_pair's_order": {"agree": 0, "disagree": 0, "too_close_to_tell": 3}}, "PBE0-D3(BJ) against ωB97M-V": {"on_each_member's_sign": {"agree": 3, "disagree": 0}, "on_each_pair's_order": {"agree": 2, "disagree": 0, "too_close_to_tell": 1}, "mean_difference": 0.123, "mean_absolute_difference_as_percent_of_the_mean_size": 8.0, "mean_absolute_difference_in_changes_between_members_as_percent_of_their_mean_size": 12.5}, "r²SCAN-D4 against ωB97M-V": {"on_each_member's_sign": {"agree": 3, "disagree": 0}, "on_each_pair's_order": {"agree": 2, "disagree": 0, "too_close_to_tell": 1}, "mean_difference": 0.283, "mean_absolute_difference_as_percent_of_the_mean_size": 18.4, "mean_absolute_difference_in_changes_between_members_as_percent_of_their_mean_size": 25.0}, "B2GP-PLYP-D3(BJ) against ωB97M-V": {"on_each_member's_sign": {"agree": 3, "disagree": 0}, "on_each_pair's_order": {"agree": 0, "disagree": 0, "too_close_to_tell": 3}, "mean_difference": 0.253, "mean_absolute_difference_as_percent_of_the_mean_size": 16.5, "mean_absolute_difference_in_changes_between_members_as_percent_of_their_mean_size": 37.5}, "CCSD(T) against ωB97M-V": {"on_each_member's_sign": {"agree": 3, "disagree": 0}, "on_each_pair's_order": {"agree": 1, "disagree": 0, "too_close_to_tell": 2}, "mean_difference": 0.153, "mean_absolute_difference_as_percent_of_the_mean_size": 10.0, "mean_absolute_difference_in_changes_between_members_as_percent_of_their_mean_size": 37.5}}}, {"quantity": "the threshold at 0 K of dissociative ionisation, in eV", "methods_and_checks": ["A threshold is the least energy that an electron has to bring for the parts at rest, with no barrier or resonance calculated, and a negative one means that the step gives out energy. Single points in PySCF, in a triple-zeta basis with diffuse functions (quadruple zeta for CCSD(T)), on ωB97X-D3(BJ) structures, with a shared spin–orbit shift and, unless the value is vertical, zero-point energy. A member may never have been made. Each ion has the lowest form that any start reached. Other isomers weren't searched for, and may lie lower. The check that follows covers only the members that are marked as within it. On 16 measured thresholds of dissociative ionisation (of halomethanes, three hydrides and three carbonyls), ωB97M-V is off by a mean of 0.25 eV (2.1%), which passes the limit of 3% that was set beforehand, as do its trends."], "members": [{"member": "e⁻ + TiH4 → TiH3⁺ (rearranged) + H + 2 e⁻", "note": "TiH3⁺ has 1 new H–H contact at a bonding distance (0.77 Å). So this value isn't comparable with an intact ion's.", "ωB97M-V": 9.32, "PBE0-D3(BJ)": 9.24, "r²SCAN-D4": 9.64, "B2GP-PLYP-D3(BJ)": 9.27, "CCSD(T)": 9.62}, {"member": "e⁻ + TiH2F2 → TiHF2⁺ + H + 2 e⁻", "ωB97M-V": 11.38, "PBE0-D3(BJ)": 11.26, "r²SCAN-D4": 11.25, "B2GP-PLYP-D3(BJ)": 11.31, "CCSD(T)": 11.4}, {"member": "e⁻ + TiHF3 → TiF3⁺ + H + 2 e⁻", "ωB97M-V": 11.78, "PBE0-D3(BJ)": 11.63, "r²SCAN-D4": 11.57, "B2GP-PLYP-D3(BJ)": 11.66, "CCSD(T)": 11.82}], "agreement": {"margin": 0.05, "all methods": {"on_each_member's_sign": {"agree": 3, "disagree": 0}, "on_each_pair's_order": {"agree": 3, "disagree": 0}}, "PBE0-D3(BJ) against ωB97M-V": {"on_each_member's_sign": {"agree": 3, "disagree": 0}, "on_each_pair's_order": {"agree": 3, "disagree": 0}, "mean_difference": -0.117, "mean_absolute_difference_as_percent_of_the_mean_size": 1.1, "mean_absolute_difference_in_changes_between_members_as_percent_of_their_mean_size": 2.8}, "r²SCAN-D4 against ωB97M-V": {"on_each_member's_sign": {"agree": 3, "disagree": 0}, "on_each_pair's_order": {"agree": 3, "disagree": 0}, "mean_difference": -0.00667, "mean_absolute_difference_as_percent_of_the_mean_size": 2.0, "mean_absolute_difference_in_changes_between_members_as_percent_of_their_mean_size": 21.5}, "B2GP-PLYP-D3(BJ) against ωB97M-V": {"on_each_member's_sign": {"agree": 3, "disagree": 0}, "on_each_pair's_order": {"agree": 3, "disagree": 0}, "mean_difference": -0.08, "mean_absolute_difference_as_percent_of_the_mean_size": 0.7, "mean_absolute_difference_in_changes_between_members_as_percent_of_their_mean_size": 2.8}, "CCSD(T) against ωB97M-V": {"on_each_member's_sign": {"agree": 3, "disagree": 0}, "on_each_pair's_order": {"agree": 3, "disagree": 0}, "mean_difference": 0.12, "mean_absolute_difference_as_percent_of_the_mean_size": 1.1, "mean_absolute_difference_in_changes_between_members_as_percent_of_their_mean_size": 11.4}}}, {"quantity": "the threshold at 0 K of dissociative attachment, with the electron on what remains, in eV", "methods_and_checks": ["A threshold is the least energy that an electron has to bring for the parts at rest, with no barrier or resonance calculated, and a negative one means that the step gives out energy. Single points in PySCF, in a triple-zeta basis with diffuse functions (quadruple zeta for CCSD(T)), on ωB97X-D3(BJ) structures, with a shared spin–orbit shift and, unless the value is vertical, zero-point energy. A member may never have been made. Each ion has the lowest form that any start reached. Other isomers weren't searched for, and may lie lower. Thresholds of attachment aren't checked against measurements."], "members": [{"member": "e⁻ + TiH4 → TiH3⁻ + H", "ωB97M-V": 1.05, "PBE0-D3(BJ)": 1.01, "r²SCAN-D4": 1.29, "B2GP-PLYP-D3(BJ)": 1.18, "CCSD(T)": 1.27}, {"member": "e⁻ + TiH2F2 → TiHF2⁻ + H", "ωB97M-V": 1.19, "PBE0-D3(BJ)": 1.12, "r²SCAN-D4": 1.48, "B2GP-PLYP-D3(BJ)": 1.26, "CCSD(T)": 1.37}, {"member": "e⁻ + TiHF3 → TiF3⁻ + H", "note": "In the reference determinant of CCSD(T), TiF3⁻ is a mixture of spins (⟨S²⟩ is 0.57, against 0.00 for a pure singlet), which makes CCSD(T) less sure.", "ωB97M-V": 1.25, "PBE0-D3(BJ)": 1.37, "r²SCAN-D4": 1.66, "B2GP-PLYP-D3(BJ)": 1.39, "CCSD(T)": 1.43}], "agreement": {"margin": 0.05, "all methods": {"on_each_member's_sign": {"agree": 3, "disagree": 0}, "on_each_pair's_order": {"agree": 3, "disagree": 0}}, "PBE0-D3(BJ) against ωB97M-V": {"on_each_member's_sign": {"agree": 3, "disagree": 0}, "on_each_pair's_order": {"agree": 3, "disagree": 0}, "mean_difference": 0.00333, "mean_absolute_difference_as_percent_of_the_mean_size": 6.6, "mean_absolute_difference_in_changes_between_members_as_percent_of_their_mean_size": 95.0}, "r²SCAN-D4 against ωB97M-V": {"on_each_member's_sign": {"agree": 3, "disagree": 0}, "on_each_pair's_order": {"agree": 3, "disagree": 0}, "mean_difference": 0.313, "mean_absolute_difference_as_percent_of_the_mean_size": 26.9, "mean_absolute_difference_in_changes_between_members_as_percent_of_their_mean_size": 85.0}, "B2GP-PLYP-D3(BJ) against ωB97M-V": {"on_each_member's_sign": {"agree": 3, "disagree": 0}, "on_each_pair's_order": {"agree": 3, "disagree": 0}, "mean_difference": 0.113, "mean_absolute_difference_as_percent_of_the_mean_size": 9.7, "mean_absolute_difference_in_changes_between_members_as_percent_of_their_mean_size": 35.0}, "CCSD(T) against ωB97M-V": {"on_each_member's_sign": {"agree": 3, "disagree": 0}, "on_each_pair's_order": {"agree": 3, "disagree": 0}, "mean_difference": 0.193, "mean_absolute_difference_as_percent_of_the_mean_size": 16.6, "mean_absolute_difference_in_changes_between_members_as_percent_of_their_mean_size": 20.0}}}]}